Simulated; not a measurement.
{"formula": "SiB3", "space_group": "Imma", "property": "surface energy and band edges", "of": {"face": "(0 1 0)", "terminations": ["Si, with 2 B at 0.53 Å beneath it as cut", "2 Si, with Si at 1.20 Å beneath it as cut"]}, "method": {"name": "r²SCAN on a slab", "program": "dft"}, "notes": ["The cut breaks 11.6 Si–Si (2.40 to 2.58 Å) and 7.7 Si–B (2.03 Å) bonds per nm², for the two new faces together.", "The slab's two sides differ, so its energy and stress are their means, and any pair of numbers is in the order of the terminations.", "The slab is bare and stoichiometric. A learned potential (PET-OMat) chose its cut.", "The remaining notes are on the crystal's structure and ground state.", "The gap in r²SCAN is typically 20 to 30% too narrow, by our tests."], "caution": "Some of these results are doubtful; see the notes after them.", "values": {"mean_surface_energy_J_per_m2": null, "ionisation_energy_eV": null, "electron_affinity_eV": null}, "structure": {"cell": {"a": 8.364, "b": 12.555, "c": 6.205}, "sites": [["Si", "8h", 0, 0.1546, 0.0025], ["Si", "8i", 0.2315, 0.25, 0.5637], ["B", "8h", 0, 0.0691, 0.7287], ["B", "8h", 0, 0.0744, 0.2764], ["B", "16j", 0.1107, 0.1126, 0.5027], ["B", "16j", 0.1749, 0.0016, 0.3447]], "relaxed_in": "r²SCAN", "starting_structure": "a calculated one from the Materials Project", "slab": {"atoms": 192, "thickness_A": 18.8, "surface_cell": {"a": 8.36, "b": 12.41, "gamma": 90.0}}}, "ground_state": {"method": "r²SCAN", "program": "dft", "energy_above_hull_meV_per_atom": 0, "magnetic_order": "none"}, "notes_on_the_results": {"notes": ["As cut, the slab has an electric field inside, from a polar cut or from charge that passes between its sides, and it wasn't relaxed. Another termination of this face needn't have one. Such a field tilts a slab's levels, and makes its energy depend on its thickness. So its figures are unreliable, and none is given as a value."], "on_the_method": {"known_error": "None applies, since it gives no value."}}, "run_times": {"this_property": ["The learned potential PET-OMat, first guess at the structure, which DFT may not use (32 atoms): 10 s on 4 vCPUs (Intel Xeon).", "The learned potential PET-OMat, screening and relaxations of candidate slabs, 4 runs: from 3.0 min (at most 128 atoms, 1 face) to 11 min (at most 128 atoms, 12 faces) on 16 vCPUs (AMD EPYC), summing to 24 min.", "r²SCAN single point, 17 runs: from 5 s (32 atoms, 120 k-points) to 6.7 min (192 atoms, 35 k-points, cell with vacuum) on 16 vCPUs, summing to 20 min.", "r²SCAN single point, 3 runs: from 10 s (32 atoms, 4×4×4 k-mesh) to 25 s (64 atoms, 4 k-points, cell with vacuum) on 4 vCPUs (AMD EPYC), summing to 52 s.", "r²SCAN relaxation in a fixed cell, 9 runs (cell with vacuum): from 48 s (64 atoms, 6 k-points, 4 steps) to 3.1 min (96 atoms, 25 k-points, 6 steps) on 16 vCPUs, summing to 16 min.", "r²SCAN single point with band energies, 3 runs (96 atoms, cell with vacuum): from 51 s (20 k-points, bands at 16 k-points) to 1.7 min (16 k-points, bands at 13 k-points) on 16 vCPUs (AMD EPYC), summing to 3.6 min.", "r²SCAN single point with band energies, 2 runs (32 atoms, bands at 1 k-point): 18 s (32 k-points) and 20 s (36 k-points) on 4 vCPUs (Intel Xeon).", "HSE06 single point with band energies (32 atoms, 36 k-points, bands at 2 k-points): 52 s on 16 vCPUs (AMD EPYC).", "HSE06 single point, 4 runs (64 atoms, cell with vacuum): from 3.0 min (4 k-points) to 29 min (9 k-points) on 16 vCPUs, summing to 40 min.", "Together these used 28 vCPU-hours.", "These runs were for 5 cuts of its faces together."]}}